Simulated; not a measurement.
{"formula": "HgSO4", "space_group": "Pmn2_1", "property": "lattice thermal conductivity", "of": {"temperature_K": 600}, "method": {"name": "the phonons' Boltzmann equation with three-phonon, four-phonon and isotope scattering, and wave-like tunnelling between branches, on forces from r²SCAN", "program": "The DFT code, phono3py 4.13 and FourPhonon 1.3, with our own scripts for the force constants", "known_error": "In our tests near 300 K, some in PBEsol, crystals that were too anharmonic for this method or had imaginary modes came out at 0.3 to 4 times the measured value."}, "notes": ["Wavevectors q are in the reciprocal axes of the conventional cell.", "The values leave out spin–orbit coupling.", "The remaining notes are on the crystal's structure and ground state.", "The gap in r²SCAN is typically 20 to 30% too narrow, by our tests."], "caution": "Some of these results are doubtful; see the notes after them.", "structure": {"cell": {"a": 6.627, "b": 4.797, "c": 4.849}, "sites": [["Hg", "2a", 0, 0.1758, 0], ["S", "2a", 0, 0.6768, 0.4889], ["O", "2a", 0, 0.3734, 0.4345], ["O", "2a", 0, 0.7145, 0.7909], ["O", "4b", 0.1775, 0.8139, 0.3566]], "relaxed_in": "r²SCAN", "starting_structure": "a measured one from the Crystallography Open Database"}, "values": {"conductivity_W_per_m_K": null}, "ground_state": {"method": "r²SCAN", "program": "dft", "energy_above_hull_meV_per_atom": 0, "magnetic_order": "none"}, "notes_on_the_results": {"notes": ["The conductivity isn't settled, since at 600 K the calculated widths of its phonons are on average 25.8% of their frequencies, counting none as over 100%, and we trust this perturbation theory only up to 8%. Without four-phonon scattering, whose calculated rates are unsure once they are so high, the mean width would be 8.7%. The fitted force constants give no imaginary phonon.", "The solution itself came to 0.91 W/(m K), as a mean over directions. That and the figures below may be far off, and count as no values. In our tests, crystals that were too anharmonic mostly came out at 0.4 to 0.9 times their measured conductivities, but CuI at 4 times. The force constants were fitted to the forces in 118 randomly displaced supercells, with Born charges found by perturbation theory with r²SCAN.", "By direction, the solution came to 0.99 W/(m K) along a, 0.90 along b and 0.82 along c.", "The heat capacity is 2.81 MJ/(m³ K). In displacements as large as classical thermal motion's, the cubic forces are 19% of the harmonic ones. The strongest bonds set that figure, which says little of a loosely held atom. Over all the modes, most of which carry little heat, the phonons' widths are on average 25.8% of their frequencies, and would be 8.7% without four-phonon scattering. Four-phonon collisions make 46% of the scattering of those that carry the heat.", "Half of the heat is carried by phonons below 48 cm⁻¹, and nine tenths below 219, in a spectrum that reaches 1183 and whose widest gap runs from 653 to 971. Half is carried by free paths of over 1.3 nm, in modes that hold 1.4% of the heat capacity. Half is carried by phonons that are faster than 1.7 km/s, and half by those that live longer than 0.74 ps. These medians follow whichever modes still carry the heat, so more scattering can raise them.", "By frequency, in steps of 50 cm⁻¹ from zero, the shares of the heat are 51, 26, 5, 5, 5, 3, 0, 0, 0 and 0%, with 5% above 500. By branch, counted from the lowest at each wavevector, the first 6 carry 16, 21, 13, 6, 14 and 5%, and the other 30 together 25%.", "These are the 8 modes with the largest shares of the heat on this mesh of 693 wavevectors, each with its number of equivalent wavevectors, its frequency, speed and lifetime, and their joint share: branch 2 at q = (1/7, 0, 0), ×2, 14 cm⁻¹, 1.9 km/s, 14 ps, 3.3%; branch 2 at q = (1/7, 0, 1/9), ×4, 18 cm⁻¹, 2.5 km/s, 5.0 ps, 3.2%; branch 3 at q = (0, 1/11, 0), ×2, 23 cm⁻¹, 3.6 km/s, 5.0 ps, 3.1%; branch 1 at q = (0, 1/11, 0), ×2, 11 cm⁻¹, 1.7 km/s, 20 ps, 2.9%; branch 3 at q = (0, 0, 1/9), ×2, 29 cm⁻¹, 3.4 km/s, 3.3 ps, 2.4%; branch 1 at q = (1/7, 1/11, 1/9), ×8, 18 cm⁻¹, 1.6 km/s, 4.5 ps, 2.0%; branch 2 at q = (0, 1/11, 1/9), ×4, 17 cm⁻¹, 1.6 km/s, 6.4 ps, 1.7%; branch 2 at q = (1/7, 1/11, 1/9), ×8, 24 cm⁻¹, 1.9 km/s, 2.4 ps, 1.6%. The modes nearest Γ also stand for the longer waves that the mesh misses, so their shares, and those of the lowest frequencies, depend on the mesh. The four-phonon rates are sampled at random, so the lifetime and share of a mode that is scattered mostly that way can be far off.", "It would be 32% higher without four-phonon scattering, the same with one isotope of each element, and the same by relaxation times. Tunnelling between modes gives 73% of it, or 0.66 W/(m K), which is left out of the shares of the heat above. Our own correction for the longest sound waves, which phono3py's mesh samples poorly, gives 3% of the conductivity. In grains of 100 nm, whose walls scatter every phonon, it is 0.89 W/(m K), or 98% as much. That includes 0.66 W/(m K) of tunnelling, which was calculated again with the walls' scattering added to the modes' widths. Of the heat in those grains, tunnelling aside, half is carried below 52 cm⁻¹ and nine tenths below 224, and the lowest three branches carry 47%. With tunnelling, the conductivity within such a grain is 0.98 W/(m K) along a, 0.89 along b and 0.81 along c. Tunnelling isn't calculated again for the mean values without four-phonon scattering and with one isotope of each element, but is held at 0.66 W/(m K).", "By the fitted force constants, the lowest optical mode at Γ is 41 cm⁻¹, moving the atoms mostly along b, with 92% of its kinetic energy on Hg; and the lowest mode of the waves that double the cell, at q = (1/2, 1/2, 1/2), is 28 cm⁻¹, with 78% of its kinetic energy on Hg and 19% on O. Under 40 cm⁻¹ the fit can be off by tens of cm⁻¹, and can hide a weak instability. A mode can be low because its atoms are heavy, so these shares needn't show which atom is held most loosely.", "At 600 K its phonons are strongly damped. Heat then also shifts their frequencies, which is left out, and can change the value by a third or more. The widths and the four-phonon share may be too high, and the conductivity too low, since the crystal has stiff bonds, with phonons up to 1183 cm⁻¹, and where such bonds swing, as in a molecular ion, this method can overstate four-phonon scattering.", "A separate calculation of its harmonic spectrum, by frozen waves, found no imaginary mode at its own wavevectors."]}, "run_times": {"this_property": ["Drawing of randomly displaced supercells: 2 s on 4 vCPUs (AMD EPYC).", "r²SCAN single point, 98 runs: from 6 s (36 atoms, 18 k-points) to 22 s (60 atoms, 3×3×3 k-mesh) on 16 vCPUs (AMD EPYC), summing to 17 min.", "r²SCAN single point, 24 runs: from 13 s (36 atoms, 12 k-points) to 27 s (48 atoms, 2×2×2 k-mesh) on 4 vCPUs (AMD EPYC), summing to 8.0 min.", "r²SCAN DFPT permittivity and Born charges with their ground state (12 atoms, 96 k-points, further k-points of its own for the field's response): 88 s on 4 vCPUs (Intel Xeon 6975P-C).", "phono3py and FourPhonon, phonon Boltzmann transport with three-phonon scattering and randomly sampled four-phonon processes, after a fit of force constants to given forces (12 atoms, 693 three-phonon q-points): 3.4 min on 16 vCPUs (Intel Xeon).", "Together these used 6.1 vCPU-hours."]}}